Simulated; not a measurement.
{"formula": "ScCo2Al", "space_group": "P4/mmm", "property": "altermagnetism and spin splitting", "method": {"name": "r²SCAN", "program": "dft", "known_error": "Its classing of a given order agreed with a second analysis for all 137 antiferromagnets in our tests, so it is as sure as the calculated order and structure."}, "notes": ["In the calculated order, spins are opposed in all of the Co–Co pairs at 2.97 Å and in none at 2.99 Å. The real crystal's pattern can be another.", "The remaining notes are on the crystal's structure and ground state.", "r²SCAN puts the magnetic metals Cr, Fe and Co too low in energy beside many of their compounds, so one that has been made can seem unstable, most of all where that element is among its competing phases.", "r²SCAN can give a metal moments that are too large, or that the real one lacks, and can choose the wrong order."], "caution": "The crystal's structure or ground state is in some doubt; see the notes after the results.", "values": {"is_altermagnet": false, "largest_spin_moment_within_a_sphere_μB": 0.96, "best_other_order_less_best_altermagnet_meV_per_magnetic_atom": -12}, "structure": {"cell": {"a": 4.228, "c": 2.974}, "sites": [["Sc", "1a", 0, 0, 0], ["Co", "2e", 0, 0.5, 0.5], ["Al", "1c", 0.5, 0.5, 0]], "relaxed_in": "r²SCAN", "starting_structure": "a calculated one from the Open Quantum Materials Database"}, "ground_state": {"method": "r²SCAN", "program": "dft", "energy_above_hull_meV_per_atom": 56, "magnetic_order": "antiferromagnetic"}, "notes_on_the_results": {"notes": ["It isn't an altermagnet, since a translation takes one spin's atoms to the other's, which makes the two spins' bands the same at every k-point. Of the orders that were searched, the best altermagnet lies 12 meV per Co higher.", "The remaining notes are on the crystal's structure and ground state.", "Another structure of this formula, one from the Materials Project in space group Fm-3m, lies 51 meV per atom below the crystal."]}}